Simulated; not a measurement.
{"film": "amorphous In–Zn oxide (In:Zn = 5:1)", "defect": "one added H", "method": "Plane-wave PAW DFT in VASP 6.6.1, with the potentials In_d, Ga_d_GW, Zn, O and H, at 450 eV, in a periodic amorphous cell of about 72 metal atoms, made self-consistent at the one k-point (¼, ¼, ¼). Each run begins with a rough one in PBEsol, which in a charged cell gives a BRMIX warning, as it starts from neutral atoms. Every run is a single point at a structure that r²SCAN relaxed in our DFT code, in a cell that a learned potential had quenched. A defect's structure is a minimum from a search about one site. It needn't be the lowest there, nor its charge the stable one. The cell has one defect for about 100 O, and a uniform background cancels any charge. Its O are matched to the perfect film's by the least movement, which also names any vacant site, and a distance from the defect is from the nearest of that site and its H. r²SCAN and LAK are meta-GGAs, and HSE06 is a screened hybrid. A quadrupole coupling, as NMR sees it, is C_Q = eQV_zz/h, where V_zz is the largest principal value in size of the electric field gradient at the nucleus, with the atoms at rest and no spin. η is that tensor's asymmetry, from 0 to 1, and near 1 the sign of C_Q means little. Q is 2.85783 for ²H, −25.58 for ¹⁷O, 772 for ¹¹⁵In, 107 for ⁷¹Ga and 122 for ⁶⁷Zn, in mb (Pyykkö, Mol. Phys. 116, 1328, 2018), the last good to 8%. The cores are frozen, so their polarisation is left out. The atoms described are any H, any hydroxyl's O, the nearest metal to any H on metal and, where electrons are trapped, the nearby metal or pair of metals whose spheres gain most s electrons in r²SCAN. Beside an H, those must also match the metals that hold the electrons in our DFT code. If that leaves no O or no metal, the most changed one is added, which is that within 4 Å whose 1s level the defect moves most, up or down. In, Ga and Zn count as bonded to O within 2.65, 2.35 and 2.5 Å, and to H within 2.45, 2.2 and 2.25, and H to O within 1.3.", "film's_making": "The film is modelled by 7 cubic, periodic and stoichiometric cells of 174 atoms, with no surface and no hydrogen of their own. A learned potential cooled each from a melt, at 30 K/ps from 1,900 to 700 K, at no pressure. Most compositions were cooled more slowly, but those like this one then tend to crystallise. 1 more of this film's cells was dropped for beginning to crystallise. r²SCAN relaxed the cells to zero pressure, though a cube keeps a shear stress of about 1 GPa, and aged them: it put a vacancy (neutral, and +2) or a proton at each O, or a hydride beside each metal atom, relaxed, undid that and relaxed again, and kept any form that was over 0.04 eV lower with no O–O or metal–metal bond. A wider search can still find lower ones. A sputtered or ALD film isn't made so, and its structure may differ.", "known_errors": "Against PySCF's r²SCAN with all electrons in 11 small molecules, the gradients at In, Ga and Zn were on average 10 to 12% too small with the usual potentials, and 2 to 4% with semicore ones, which free the next s and p shells. With either they were about 4% too small at O, and 3% too large at H. In four cells of amorphous InGaZnO₄, semicore potentials raised In's by 10%, Ga's by 9% and Zn's by 4%. No value here is corrected for that. In five defects' cells with the usual potentials, a cutoff of 600 eV or four k-points moved an element's in r²SCAN by under 1% on average. No larger cell was tried, and no second code has repeated a film.", "lab_check": "Against seven measured couplings of Zn, Ga and O in crystalline oxides and hydroxides, r²SCAN's median miss was 20%, which misses our bar of 15%, LAK's 20% and HSE06's 18%. r²SCAN's were 20 to 26% too small at three Ga, 43% at the one Zn, and up to 17% too large at three O. With semicore potentials, which we tried afterwards, its median miss was 18%. We found none at In or H, or in a film.", "series": "Quadrupole couplings: added H atoms in amorphous In–Zn oxide (In:Zn = 5:1)", "cell": {"name": "cell 3, site 164", "atoms_with_no_defect": "In60 Zn12 O102", "side_Å": 13.24, "film's_density_g/cm³": 6.63}, "charge": "+1", "hydrogen_is": "a hydroxyl", "atoms_within_4_Å_of_the_defect_or_described_below,_by_their_numbers_in_this_cell,_xyz_in_Å": "H 174: 0.00 0.00 0.00; O 164: -0.57 0.35 -0.73; O 78: 1.41 -0.67 0.78; Zn 60: 0.94 0.63 -2.07; O 126: 0.04 2.00 1.67; In 38: -1.29 2.30 0.06; Zn 67: 1.62 -1.89 -0.96; In 33: 2.12 1.27 1.19; In 28: -1.42 -1.54 -1.88; In 24: -1.07 -2.30 1.26; O 145: 1.90 2.06 -0.77; O 135: -0.17 -3.02 -0.51; O 101: -1.88 -0.66 2.38; O 110: -2.68 -1.62 -0.16; O 90: 0.47 -1.48 -2.74; O 85: 2.66 -0.38 -1.78; In 11: -0.79 0.97 3.29; In 16: 2.03 -1.60 2.60; O 103: 0.21 1.88 -3.35; O 163: 0.69 -3.12 2.16; O 172: -2.39 2.52 -1.72; O 170: 0.74 -0.36 3.90", "nuclei": [{"nucleus": "²H of atom 174", "is": "a hydroxyl's H", "neighbours_(and_how_many_O_each_metal_has)": "nearest O at 0.992 and 1.75 Å; its O has Zn at 2.04 Å (5 O), In at 2.23 Å (5 O), In at 2.36 Å (6 O)", "C_Q_MHz": {"r²SCAN": 0.211, "LAK": 0.209, "HSE06": 0.212}, "η": {"r²SCAN": 0.04, "LAK": 0.04, "HSE06": 0.04}}, {"nucleus": "¹⁷O of atom 164", "is": "a hydroxyl's O", "neighbours_(and_how_many_O_each_metal_has)": "Zn at 2.04 Å (5 O), In at 2.23 Å (5 O), In at 2.36 Å (6 O); H at 0.992 Å", "from_the_defect_Å": 0.99, "in_the_perfect_film": "Zn at 1.93 Å (5 O), In at 2.10 Å (5 O), In at 2.14 Å (6 O)", "moved_from_there_Å": 0.13, "in_the_perfect_film_in_r²SCAN": {"C_Q_MHz": 4.54, "η": 0.81}, "C_Q_MHz": {"r²SCAN": -4.4, "LAK": -4.76, "HSE06": -4.38}, "η": {"r²SCAN": 0.67, "LAK": 0.57, "HSE06": 0.71}}, {"nucleus": "⁶⁷Zn of atom 60", "is": "the most changed metal within 4 Å", "neighbours": "O at 1.93, 2.01, 2.04, 2.16 and 2.26 Å; nearest metal Zn at 2.84 Å", "from_the_defect_Å": 2.36, "in_the_perfect_film": "O at 1.93, 1.97, 2.04, 2.12 and 2.36 Å; nearest metal Zn at 2.81 Å", "moved_from_there_Å": 0.14, "in_the_perfect_film_in_r²SCAN": {"C_Q_MHz": 17.0, "η": 0.46}, "C_Q_MHz": {"r²SCAN": -16.8, "LAK": -17.3, "HSE06": -17.6}, "η": {"r²SCAN": 0.41, "LAK": 0.39, "HSE06": 0.41}}], "other_atoms_within_4_Å": {"columns": "the atom (and its neighbours), its distance from the defect in Å, C_Q in MHz in the perfect film in r²SCAN, the same here in r²SCAN, LAK and HSE06, and η here in r²SCAN", "rows": ["O 78 (In2Zn) 1.75 -4.12 -3.48 -3.30 -3.66 0.84", "O 126 (In4) 2.61 2.96 3.62 3.38 3.80 0.30", "In 38 (5 O) 2.64 161 -210 -209 -220 0.60", "Zn 67 (5 O) 2.66 -11.2 -13.1 -13.4 -13.5 0.71", "In 33 (6 O, was 5 O) 2.75 -218 -238 -238 -251 0.63", "In 28 (6 O) 2.81 -187 -238 -237 -251 0.88", "In 24 (5 O) 2.83 305 299 295 315 0.45", "O 145 (In3Zn) 2.91 1.74 1.68 1.56 1.77 0.72", "O 135 (In4Zn) 3.06 -2.61 -1.97 -1.89 -2.06 0.08", "O 101 (In4) 3.11 3.73 3.60 3.35 3.79 0.40", "O 110 (In4) 3.14 3.58 3.44 3.18 3.59 0.82", "O 90 (In2Zn2) 3.15 -2.87 2.56 2.33 2.79 0.92", "O 85 (In2Zn2) 3.22 3.15 2.92 2.72 3.09 0.15", "In 11 (5 O) 3.52 -163 -176 -173 -187 0.43", "In 16 (6 O) 3.67 141 120 119 126 0.91", "O 103 (InZn3) 3.85 -2.73 -2.86 -2.72 -3.02 0.90", "O 163 (In4) 3.86 1.08 1.12 1.02 1.18 0.75", "O 172 (In4) 3.88 2.23 2.56 2.31 2.69 0.57", "O 170 (In4) 3.99 -1.79 1.72 1.62 -1.84 0.99"]}, "run_times": ["r²SCAN ground state, with core levels and field gradients, in VASP, 2 runs (174 to 175 atoms): 416 to 604 s each on 16 vCPUs (AMD EPYC).", "LAK ground state, with core levels and field gradients, in VASP (175 atoms): 997 s on 16 vCPUs (AMD EPYC).", "HSE06 ground state, with core levels and field gradients, in VASP (175 atoms): 2,764 s on 16 vCPUs (Intel Xeon)."]}